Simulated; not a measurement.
{"formula": "MnAl2O4", "space_group": "Fd-3m", "property": "band gap and magnetic moments under pressure", "method": {"name": "r²SCAN+U (U = 1.7 eV on Mn), from cells of slightly less and more volume with the shape and atoms relaxed, at 0 K", "program": "dft", "known_error": "In our tests of r²SCAN on nine mostly stiff crystals without moments, the gap's dE/d ln V was on average 1.0 eV from the measured one and its dE/dP 7 meV per GPa, though a soft crystal's error per GPa can be many times that, and those tests say nothing of a magnet's slopes."}, "notes": ["The remaining notes are on the crystal's structure and ground state.", "In our tests on oxides of divalent Mn or Ni, the gap in r²SCAN with a U was mostly too narrow, by up to 1.8 eV.", "r²SCAN+U can choose the wrong magnetic order, or give one to a crystal that really has none."], "values": {"gap_slope_with_pressure_meV_per_GPa": 21.1, "gap_slope_with_log_volume_eV": -4.2, "least_direct_gap_slope_with_log_volume_eV": -4.2, "log_moment_slope_with_log_volume": 0.04, "hydrostatic_bulk_modulus_GPa": 199}, "measured": ["The measured bulk modulus is 200 GPa, at room temperature, by Brillouin spectroscopy, on a single crystal (Bruschini et al., American Mineralogist, 2015).", "Crystals usually soften as they warm, so a modulus that is measured at room temperature tends to lie below the true one at 0 K.", "Measured: bulk modulus 200 GPa (single crystal, Brillouin scattering)."], "structure": {"origin_choice": 2, "cell": {"a": 8.209}, "sites": [["Mn", "8a", 0.125, 0.125, 0.125], ["Al", "16d", 0.5, 0.5, 0.5], ["O", "32e", 0.2665, 0.2665, 0.2665]], "relaxed_in": "r²SCAN+U (U = 1.7 eV on Mn)", "starting_structure": "a calculated one from the Materials Project"}, "ground_state": {"method": "r²SCAN+U", "program": "dft", "energy_above_hull_meV_per_atom": 0, "band_gap_eV": 3.69, "magnetic_order": "antiferromagnetic"}, "notes_on_the_results": {"notes": ["With 2% less and more volume (steps of 0.02 in ln V), and the shape and atoms relaxed, in the same magnetic order, the pressure changes by +4.15 and −3.83 GPa, which is a bulk modulus of 199 GPa.", "The r²SCAN+U gap changes by +84 meV when squeezed and by −84 meV when stretched, so dE/d ln V is −4.20 eV and dE/dP is 21.1 meV per GPa.", "The gap stays direct, so the least direct gap has nearly the same slope.", "The integral of the spin density's size, which is 0.71 μB per atom, changes by −0.09% when squeezed and by +0.09% when stretched, so d ln m/d ln V is 0.04."]}, "run_times": {"this_property": ["r²SCAN+U relaxation in a fixed cell, 3 runs (14 atoms, 7×7×7 k-mesh, spin-polarised): from 13 s (2 steps) to 31 s (3 steps) on 16 vCPUs, summing to 65 s.", "r²SCAN+U single point with band energies, 3 runs (14 atoms, 7×7×7 k-mesh, bands at 22 k-points, spin-polarised): 38 to 40 s each on 4 vCPUs (Intel Xeon), summing to 2.0 min.", "Together these used 25 vCPU-minutes."]}}